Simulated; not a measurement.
{"formula": "AlN", "space_group": "P6_3mc", "property": "thermal expansion", "method": {"name": "the quasi-harmonic approximation to first order (Grüneisen's relation), by finite displacements in r²SCAN", "program": "The DFT code for the forces and stresses, with our own scripts for the phonons and their sums", "known_error": "In our test of r²SCAN on 31 insulators without moments, mostly simple and all bonded in three dimensions, the mean coefficient near 300 K was typically 9% from the measured one, and nine in ten were within 20%, while the seven whose axes were compared, all uniaxial, were typically 1 × 10⁻⁶/K off along an axis and 4 at worst, which a crystal that expands more may exceed."}, "notes": ["The phonons are frozen waves at 4 special wavevectors, in supercells of up to 16 atoms, with the crystal pulled and pushed by up to 0.8%.", "The modes and the stiffness are kept as at 0 K, so above 300 K a real crystal's coefficient usually rises further than these do.", "The full quasi-harmonic approximation, which lets the crystal soften as it swells, tends to overshoot in insulators. Here it takes each frequency as a straight line in the strain, which raised its value by 1 to 8% in our test on seven cubic crystals.", "In our test, a finer set of wavevectors typically moved the Grüneisen parameter of a group of modes by under 0.1, but by up to 0.4, and its mean frequency by up to 6%.", "Left out are defects, melting and other changes of phase, and any anharmonicity beyond the modes' shift with strain.", "A mean coefficient is over the directions, and at one temperature unless a range is named. The bulk moduli are Reuss's bound. Those at 0 and 300 K are the static lattice's at those temperatures' volumes, so they have only the softening that comes from swelling. The modes are grouped by frequency, and their Grüneisen parameters are weighted by heat capacity. Those, the thermal pressures and any compliances are at the volume of 0 K with zero-point motion, and the mean coefficient is the thermal pressure over three times the modulus there.", "The remaining notes are on the crystal's structure and ground state.", "The gap in r²SCAN is typically 20 to 30% too narrow, by our tests."], "caution": "The crystal's structure or ground state is in some doubt; see the notes after the results.", "values": {"mean_linear_expansion_at_300_K_1e-6_per_K": 3.1, "expansion_by_axis_at_300_K_1e-6_per_K": {"a": 3.4, "b": 3.4, "c": 2.6}, "thermal_pressure_by_axis_at_300_K_MPa_per_K": {"a": 2.1, "b": 2.1, "c": 1.6}, "compliances_at_0_K_per_TPa": {"S11 + S12": 2.08, "S13": -0.56, "S33": 2.94}, "mean_linear_expansion_by_temperature_1e-6_per_K": {"100 K": 0.2, "200 K": 1.6, "300 K": 3.1, "400 K": 4.1, "500 K": 4.7, "700 K": 5.3, "1000 K": 5.7, "1300 K": 5.9}, "mean_linear_expansion_from_300_to_1000_K_1e-6_per_K": 5.0, "fully_quasi_harmonic_expansion_at_300_K_1e-6_per_K": 3.1, "mean_gruneisen_parameter_at_300_K": 0.8, "mean_frequency_by_third_of_the_modes_cm-1": {"lowest": 300, "middle": 559, "highest": 728}, "gruneisen_parameter_by_third_of_the_modes": {"lowest": 0.3, "middle": 1.2, "highest": 1.3}, "part_of_mean_expansion_by_third_of_the_modes_1e-6_per_K": {"lowest": 0.5, "middle": 1.4, "highest": 1.1}, "thermal_pressure_at_300_K_MPa_per_K": 1.9, "zero_point_swelling_percent_of_volume": 0.81, "volume_at_300_K_Å3_per_atom": 10.5, "density_at_300_K_g_per_cm3": 3.24, "static_bulk_modulus_GPa": 210, "bulk_modulus_at_0_K_GPa": 205, "bulk_modulus_at_300_K_GPa": 204, "heat_capacity_at_constant_pressure_at_300_K_J_per_K_mol_atoms": 15.1, "specific_heat_at_300_K_J_per_g_K": 0.734}, "measured": ["The measured bulk modulus is 211 GPa (quoted by Toher et al., arXiv:1611.05714, 2016).", "The measured heat capacity is 15.05 J/(K·mol of atoms), at 300 K (quoted by Nath et al., arXiv:1603.06924, 2016).", "The measured linear thermal expansion is 2.56 × 10⁻⁶/K, at room temperature (quoted by Schick et al., arXiv:1701.03966, 2017).", "The measured linear thermal expansion is 2.23 × 10⁻⁶/K, along c, at 300 K (quoted by Adachi, Properties of Semiconductor Alloys, 2009).", "Another published value of the linear thermal expansion is 4.2 × 10⁻⁶/K, along c, from 293 to 1,073 K (quoted by Råsander and Moram, arXiv:1710.07090, 2017). Expansion usually quickens as a crystal warms, so a value that takes in higher temperatures tends to lie above the one at 300 K.", "The measured linear thermal expansion is 3.04 × 10⁻⁶/K, in the basal plane, at 300 K (quoted by Adachi, Properties of Semiconductor Alloys, 2009).", "Another published value of the linear thermal expansion is 5.3 × 10⁻⁶/K, in the basal plane, from 293 to 1,073 K (quoted by Råsander and Moram, arXiv:1710.07090, 2017). Expansion usually quickens as a crystal warms, so a value that takes in higher temperatures tends to lie above the one at 300 K.", "Measured: bulk modulus 207.9 GPa (wurtzite).", "Measured: bulk modulus 210 GPa (wurtzite, 300 K, adiabatic, derived from single-crystal stiffnesses).", "Measured: bulk modulus 194 GPa (4-coordinated).", "Measured: density 3.26 g/cm³ (2H).", "Measured: density 3.26 g/cm³ (point group 6mm).", "Measured: density 3.25 g/cm³ (wurtzite, 300 K).", "Measured: heat capacity 30.4 J/(mol K), or 15.2 J/(K·mol of atoms) (ceramic, 98-99.8% purity).", "Measured: heat capacity 29.2 J/(mol K).", "Measured: heat capacity 30.26 J/(mol K) (ceramic, 300 K).", "Measured: linear thermal expansion coefficient 4.6 10⁻⁶/K (ceramic, 98% AlN).", "Measured: linear thermal expansion coefficient 5.27 10⁻⁶/K (hexagonal, in the basal plane, 293 to 1073 K).", "Measured: linear thermal expansion coefficient 4.2 10⁻⁶/K (hexagonal, along c).", "Measured: linear thermal expansion coefficient 5.3 10⁻⁶/K (in the basal plane, 293 to 1073 K).", "Measured: linear thermal expansion coefficient 4.4 10⁻⁶/K (wurtzite, ceramic, 298 to 673 K).", "Measured: linear thermal expansion coefficient 5.3 10⁻⁶/K (wurtzite, in the basal plane, 293 to 1073 K, X-ray diffraction).", "Measured: linear thermal expansion coefficient 4.15 10⁻⁶/K (hexagonal, along c).", "Measured: volume 10.43 Å³/atom (diffraction)."], "structure": {"cell": {"a": 3.107, "c": 4.978}, "sites": [["Al", "2b", "1/3", "2/3", 0], ["N", "2b", "1/3", "2/3", 0.3816]], "relaxed_in": "r²SCAN", "starting_structure": "a measured one from the Crystallography Open Database"}, "ground_state": {"method": "r²SCAN", "program": "dft", "energy_above_hull_meV_per_atom": 0, "magnetic_order": "none"}, "notes_on_the_results": {"notes": ["The wavevectors were chosen by the learned potentials PET-OMAD and PET-MAD, which give 3.6 and 3.9 × 10⁻⁶/K for the mean coefficient, on structures that the potentials relaxed and DFT didn't. In our tests such a set typically missed a denser one's mean coefficient by 1%, and one time in ten by 4%, and an axis by three times as much.", "Modes with a negative Grüneisen parameter cancel 2% of what the rest adds to the mean coefficient.", "In DFT the crystal passes our test of stability at the wavevectors that give these numbers, near the volume that zero-point motion gives it. It is stable throughout the zone in the learned potentials PET-OMAD, PET-MAD and PET-OMat, on structures that the potentials relaxed and DFT didn't.", "A separate calculation of its harmonic spectrum, by frozen waves, found no imaginary mode at its own wavevectors.", "The remaining notes are on the crystal's structure and ground state.", "Only estimates put some other structures of this formula higher, so one may still be lower. They rest partly on a stored DFT result in the DFT code's r²SCAN, and partly on structures that a learned potential relaxed, and DFT didn't."]}, "run_times": {"this_property": ["The learned potential PET-OMAD, relaxation, and quasi-harmonic phonons in supercells (4-atom unit cell): 74 s on 4 vCPUs (AMD EPYC).", "The learned potential PET-MAD, relaxation, and quasi-harmonic phonons in supercells (4-atom unit cell): 98 s on 4 vCPUs (AMD EPYC).", "The learned potential PET-OMat, relaxation, and quasi-harmonic phonons in supercells (4-atom unit cell): 61 s on 4 vCPUs (AMD EPYC).", "r²SCAN single point, 68 runs: from 3 s (4 atoms, 700 k-points) to 41 s (16 atoms, 64 k-points) on 4 vCPUs (Intel Xeon), summing to 24 min.", "Together these used 1.9 vCPU-hours."]}}